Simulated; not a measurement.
{"formula": "CeRuAsO", "space_group": "P4/nmm", "property": "magnetic ground state among collinear orders", "method": {"name": "r²SCAN", "program": "dft", "known_error": "On compounds of Ce, Yb and the actinides in our tests, it told rightly whether a magnet has a net moment or is an antiferromagnet in 29 of 41, and gave moments to 30 of 43 that have no magnetic order."}, "notes": ["The moments are spins alone, and a site's is that within a sphere whose radius is about 0.4 of its atom's shortest bond.", "The polarisation is averaged over about 0.1 eV.", "r²SCAN leaves the 4f electron of trivalent Ce at the Fermi level, which can make an insulator a metal. A partly filled 4f shell has several states in r²SCAN, and a calculation can end in one that is up to 0.1 eV per atom above the lowest.", "r²SCAN can give a metal moments that are too large, or that the real one lacks, and can choose the wrong order.", "The moment on Ce is the spin alone, without the orbital moment, which opposes the spin and is usually larger."], "caution": "Some of these results are doubtful; see the notes after them.", "structure": {"origin_choice": 2, "cell": {"a": 4.09, "c": 8.217}, "sites": [["Ce", "2c", 0.25, 0.25, 0.3565], ["Ru", "2a", 0.75, 0.25, 0], ["As", "2c", 0.25, 0.25, 0.844], ["O", "2b", 0.75, 0.25, 0.5]], "relaxed_in": "r²SCAN", "starting_structure": "a calculated one from the Materials Project"}, "values": {"magnetic_order": "ferromagnetic", "kind_of_order_is_decided_in_this_method": false, "net_moment_μB_per_formula_unit": 0.83, "magnetisation_T": 0.14, "site_moments_μB": {"Ce": 0.73}, "list_of_orders": [{"order": "spins opposed in half of the Ce–Ce pairs at 3.73 Å, half at 4.09 Å and half at 6.53 Å", "energy_meV_per_magnetic_atom": -37}, {"order": "parallel spins", "energy_meV_per_magnetic_atom": 0}, {"order": "spins opposed in all of the Ce–Ce pairs at 3.73 Å, none at 4.09 Å and none at 6.53 Å", "energy_meV_per_magnetic_atom": 5.2}, {"order": "spins opposed in half of the Ce–Ce pairs at 3.73 Å, all at 4.09 Å and half at 6.53 Å", "energy_meV_per_magnetic_atom": 59}]}, "ground_state": {"method": "r²SCAN", "program": "dft", "energy_above_hull_meV_per_atom": 0}, "notes_on_the_results": {"notes": ["By their coarse meshes of k-points, the list's energies can be several meV off.", "The magnetic order is undecided, since the states that were compared may fill their orbitals differently. The values are for the one that ends lowest.", "This is the lowest state found from seven collinear starts. The list's distances and energies, per Ce, are from rougher runs with fewer k-points, on the structure relaxed from parallel spins. With the two compared states relaxed and with the full k-points, the best other state lies 8.7 meV per Ce higher. The list leaves out further states, from +63 up.", "The rougher runs and the final ones disagree by far more than their k-points explain, so they probably reached different fillings of the orbitals. So the differences from parallel spins in the list aren't couplings of the spins, and the order is in doubt."]}}